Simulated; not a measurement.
{"formula": "Mg2ZrNi9", "space_group": "R-3m", "property": "magnetic moments under pressure", "method": {"name": "r²SCAN, from cells of slightly less and more volume with the shape and atoms relaxed, at 0 K", "program": "dft", "known_error": "In our tests of r²SCAN on three strongly magnetic metals, the net moment's fall with pressure was within 12% of the measured one in two of them, but three times too small in YFe₂, and in 29 crystals whose d ln m/d ln V was 1 or more, another meta-GGA found no magnetic order in half, and typically differed by a factor of two in the rest."}, "caution": "The crystal's structure or ground state is in some doubt; see the notes after the results.", "values": {"log_moment_slope_with_log_volume": 1.89, "hydrostatic_bulk_modulus_GPa": 164}, "structure": {"cell": {"a": 4.735, "c": 23.37}, "sites": [["Mg", "6c", 0, 0, 0.1431], ["Zr", "3a", 0, 0, 0], ["Ni", "3b", 0, 0, 0.5], ["Ni", "6c", 0, 0, 0.334], ["Ni", "18h", 0.1655, 0.8345, 0.2498]], "relaxed_in": "r²SCAN", "starting_structure": "a calculated one from the Alexandria database"}, "ground_state": {"method": "r²SCAN", "program": "dft", "energy_above_hull_meV_per_atom": 10, "magnetic_order": "ferromagnetic"}, "notes_on_the_results": {"notes": ["With 2% less and more volume (steps of 0.02 in ln V), and the shape and atoms relaxed, in the same magnetic order, the pressure changes by +3.44 and −3.13 GPa, which is a bulk modulus of 164 GPa. Each 1% of volume changes a by 0.33% and c by 0.34%.", "The integral of the spin density's size, which is 0.32 μB per atom, changes by −3.78% when squeezed and by +3.77% when stretched, so d ln m/d ln V is 1.89. The net moment changes by −0.076 and +0.074 μB per formula unit.", "The remaining notes are on the crystal's structure and ground state.", "DFT often gives a metal weak moments that the real one lacks, so this one's may not be real."]}, "run_times": {"this_property": ["r²SCAN relaxation in a fixed cell, 5 runs (12 atoms, 784 k-points, spin-polarised): from 21 s (3 steps) to 73 s (4 steps) on 16 vCPUs, summing to 3.9 min."]}}